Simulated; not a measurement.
{"formula": "SrPt3As", "space_group": "P4mm", "property": "orbital make-up of the electronic states", "method": {"name": "r²SCAN, with Löwdin's projections of the states", "program": "our DFT code", "known_error": "In our tests on 61 crystals, our DFT code and VASP agreed within 0.05 eV on a centre and 1 point on a share nine times in ten, but another choice of orbitals often changes a share by 10 to 60% of itself, and typically moves a centre by 0.1 eV, or by 0.3 for an early metal's d and 0.7 for a metal's p."}, "notes": ["Our DFT code projects the states on free atoms' orbitals, made orthogonal by Löwdin's method, and our own script averages over energy, so counts and shares are approximate.", "A shell's centre is the mean energy of the middle 80% of its filled states, over all its element's atoms, and its marks are the means around their 10% and 90% points. Its count includes its share of the bonds, so a formally empty shell has one too.", "Energies are from the Fermi level, and states are counted down to −12 eV, or −17 for As 4s and As 4p. A shell may have gaps between its marks, so its centre is a mean and needn't be a level. Weight in a distant band can pull a mark far out, and the centre too.", "Densities of states are of both spins, and are converged to about 5%, except beside narrow peaks and in dips. Those at the Fermi level are averaged over about 0.1 eV, so beside a steep edge they take in its tail.", "The rest of the states lies in shells that aren't named, such as most elements' outer s, or in no orbital, as between the atoms. Most metals' empty p shells aren't projected on, so their neighbours' counts and shares take in part of that weight.", "The empty d shell of Sr is projected on for the shares, and not for the counts.", "The d shell of Sr is wide enough to take in part of the neighbours' states, so its weight at the Fermi level can be too high.", "These states are calculated without spin–orbit coupling, which would split Pt 5d."], "values": {"filled_shells": {"Pt 5d": {"electrons_per_atom": 9.0, "centre_eV": -3.38, "lower_mark_eV": -5.5, "upper_mark_eV": -1.6}, "As 4s": {"electrons_per_atom": 1.6, "centre_eV": -12.51, "lower_mark_eV": -13.3, "upper_mark_eV": -5.1}, "As 4p": {"electrons_per_atom": 3.6, "centre_eV": -5.14, "lower_mark_eV": -7.3, "upper_mark_eV": -1.3}}, "states_at_the_fermi_level_per_eV_per_atom": 0.62, "mean_states_per_eV_per_atom_in_ranges_from_the_fermi_level": {"−1.5 to 0 eV": 0.42, "−0.3 to 0 eV": 0.45, "0 to 0.3 eV": 0.61, "0 to 1.5 eV": 0.44}, "shares_at_the_fermi_level_percent": {"Pt 5d": 49, "As 4p": 17, "Sr 4d": 10, "As 4s": 2, "the rest": 21}, "states_at_the_fermi_level_per_eV_per_atom_of_its_element": {"Sr 4d": 0.32, "Pt 5d": 0.51, "As 4s": 0.065, "As 4p": 0.54}}, "structure": {"cell": {"a": 4.166, "c": 5.575}, "sites": [["Sr", "1a", 0, 0, 0], ["Pt", "1b", 0.5, 0.5, 0.1529], ["Pt", "2c", 0.5, 0, 0.4884], ["As", "1b", 0.5, 0.5, 0.7289]], "relaxed_in": "r²SCAN", "starting_structure": "a calculated one, made by putting other elements into a structure from the Materials Project or the Crystallography Open Database and relaxing it with the learned potential PET-OMat"}, "ground_state": {"method": "r²SCAN", "program": "our DFT code", "energy_above_hull_meV_per_atom": 27, "magnetic_order": "none"}, "notes_on_the_results": {"notes": ["Within 1.5 eV of the Fermi level the density of states, per eV and atom and averaged over about 0.1 eV, is highest (0.72) at −1.25 eV. Within 1.5 eV of the Fermi level it is lowest (0.23) at −0.80 eV."]}, "run_times": {"this_property": ["Our DFT code, r²SCAN single point with density of states, 2 runs (5 atoms, 567 k-points, 3,072-point k-mesh for the density of states): 47 to 53 s each on 4 vCPUs (AMD EPYC).", "Of these, the runs added for the analysis of the shells (methods run: r²SCAN) used 3.5 vCPU-minutes.", "Of these, the runs added for the analysis of the Fermi level (methods run: r²SCAN) used 3.1 vCPU-minutes.", "A calculation may also rest on runs that weren't added for it."]}}